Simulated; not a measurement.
{"formula": "LaTe3", "space_group": "Cmcm", "property": "barrier to an atom's migration", "of": {"atom": "La", "mechanism": "vacancy", "path": "the easiest"}, "method": {"name": "r²SCAN+rVV10 in a supercell, on paths from nudged elastic bands in the learned potential PET-MAD", "program": "The DFT code, with UPET 0.3.1 and ASE 3.30 for the paths", "known_error": ""}, "notes": ["The barrier is the least energy, above the lowest form of one isolated vacancy, at which the hops that were found join into an endless path. The energy to make the vacancy, its binding to other defects, and zero-point motion are left out.", "The supercell has 72 atoms and repeats every 13.2 Å, with the crystal's lattice held. The vacancy is neutral, since the crystal is a metal.", "The potential's own figures and the size corrections come from structures that the learned potential PET-MAD relaxed and DFT didn't. The potential was trained on r²SCAN.", "Each energy has its own size correction, for the strain between the defect and its periodic copies, which the potential finds in a cell of 288 atoms.", "The search follows a limited number of forms and hops, and can miss a lower path.", "Fixed settings of the search for hops, unless a run says otherwise: BFGS relaxes the defect's forms to 0.015 eV/Å or for 150 steps, whichever comes first. Each hop is first relaxed halfway along, in up to 5 of the roomiest ways past the atoms in between. Only hops that may bear on a barrier, and a few more, get a band, by one of those ways. Another way gets one only if its middle lies below that band's top, so a lower way can be missed. A band starts with 5 to 9 images between its ends, and has springs of 1 eV/Å² and the improved tangent. FIRE moves it to 0.3 eV/Å or for 25 steps, and then, with its top image climbing and looser limits for the others, to 0.04 eV/Å or for 80 steps. A band that passes a resting place is split there. A top image that hasn't settled is then moved on its own, by BFGS. A hop is given up if its ends relax to other places, if over 0.12 eV/Å is left on its top image, or if an atom jumps over 2.2 Å between images. In a larger cell BFGS relaxes each form and saddle to 0.01 eV/Å or for 110 steps, with a saddle kept from moving along its unstable mode, or along its band if none is found. It counts as lost there if its fastest atom's distance to one of its 4 nearest neighbours changes by over 0.3 Å. Any band still running 120 minutes into the search is stopped, and so is any relaxation at 180 minutes.", "Fixed settings of the denser bands in PET-MAD: up to 12 hops that still have no saddle, and may decide the easiest path or the barrier that was asked for, get such bands from two starts, and keep the lower. Those have 7 to 35 images between their ends, whatever number the run has set, and springs of 5 eV/Å². FIRE moves them whole for up to 250 steps, and only then do their top images climb, by BFGS. They are given up 220 minutes into the search, and in this potential the search's other two limits on time are 180 minutes longer than usual.", "Fixed settings of DFT's correction of a hop: it takes up to 10 quasi-Newton steps, which start from the potential's force constants and move no atom over 0.2 Å. They end once the next is predicted to change the energy by under 0.02 eV, or 0.06 after the last that is allowed, and that change is added. A saddle whose first forces reach 0.15 eV/Å (rms) is also tested by a step off it, if any step is left.", "The values leave out spin–orbit coupling."], "caution": "Some of these results are doubtful; see the notes after them.", "values": {"barrier_eV": 2.25, "path_crosses_the_crystal": "along c", "hops_calculated_in_DFT": [{"between": "two La sites", "length_Å": 4.38, "direction": "along c", "saddle_above_the_lowest_form_eV": 2.25}, {"between": "two La sites", "length_Å": 4.43, "direction": "along a", "saddle_above_the_lowest_form_eV": 2.33}], "neighbours_of_the_moving_atom": {"at_the_limiting_saddle": "3 Te at 2.97 to 3.10 Å", "nearest_other_atom_there": "Te at 3.73 Å", "nearest_Te_there_had_they_not_moved": "2.36 to 2.52 Å", "nearest_Te_when_it_is_on_its_lattice_site": "9 at 3.25 to 3.43 Å"}, "size_correction_in_the_barrier_eV": -0.1, "by_the_learned_potential_alone": {"barrier_eV": 2.14, "energies_along_the_limiting_hop_without_size_correction_eV": [0.01, 0.41, 1.38, 2.07, 2.24, 2.12, 1.46, 0.45, 0.01], "limiting_hop_bows_by_Å": 0.4}}, "structure": {"cell": {"a": 4.432, "b": 26.629, "c": 4.384}, "sites": [["La", "4c", 0, 0.1693, 0.25], ["Te", "4c", 0, 0.2956, 0.25], ["Te", "4c", 0, 0.5709, 0.25], ["Te", "4c", 0, 0.9295, 0.25]], "relaxed_in": "r²SCAN+rVV10", "starting_structure": "a calculated one from the Materials Project"}, "ground_state": {"method": "r²SCAN+rVV10", "program": "dft", "energy_above_hull_meV_per_atom": 0, "magnetic_order": "none"}, "notes_on_the_results": {"notes": ["On the potential's vacancy and saddle, r²SCAN+rVV10 found forces of 0.12 eV/Å (rms). Relaxing them in r²SCAN+rVV10 moved atoms by up to 0.09 Å. That took 1 step for the vacancy and 1 step for the saddle.", "Of 8 candidate hops, the potential has a finished band for 5. The search dropped 2 of the 8 beforehand, for lying over about 5 eV halfway or for sliding to another resting place. With no correction for the cell's size, it has the limiting hop's top at 2.24 eV. The lowest hops that this calculation left to the potential are one of 5.31 Å, with its top at 3.35 eV; one of 9.28 Å in the bc plane, at 4.85 eV; one of 10.28 Å, at 5.07 eV by a path that bows 2.1 Å. Those with no finished band include one of 6.23 Å along ⟨101⟩, whose roughly relaxed middle lies at 4.66 eV.", "By the potential alone, on structures that it relaxed and with its size corrections, joining hops into one network in the ac plane takes 0.09 eV more than its own easiest path.", "Joining hops into one network in all three directions takes 5.13 eV, by a calculation that rests partly on structures which only the potential relaxed. The search tries no hop longer than 10.7 Å, and the 5.13 eV hop is nearly that long, so it may have missed a lower path. As the potential relaxes it, the path of the 5.13 eV hop bows 2.1 Å, so there may be other ways between its ends, which weren't followed.", "To the potential this lattice is squeezed, with a mean pressure of 1.0 GPa, which can shift its own values.", "In the supercell the potential has 2.24 eV for the saddle that limits its own easiest path, and on the same structures, with no atom moved, a second potential, PET-OMat, has 2.13 eV."]}, "run_times": {"this_property": ["The learned potential PET-MAD, relaxations and nudged elastic bands for a vacancy's hops, then single points of the smaller cell in PET-OMat (71 atoms, at least 5 paths, minima and saddles relaxed again with 287 atoms): 81 min on 16 vCPUs (Intel Xeon).", "The learned potential PET-MAD, finite-difference Hessian to precondition DFT's steps, 3 runs (71 atoms): 41 to 50 s each on 4 vCPUs (Intel Xeon), summing to 2.3 min.", "r²SCAN+rVV10 single point, 9 runs (71 atoms, 36 k-points): 74 s to 5.0 min each on 16 vCPUs, summing to 25 min.", "Together these used 28 vCPU-hours."]}}